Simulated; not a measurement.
{"formula": "K2Na4Fe2O5", "space_group": "P4_2/mnm", "property": "magnetic ordering temperature, exchange couplings and magnons", "method": {"name": "r²SCAN linear response, with a classical Monte Carlo", "program": "The DFT code and UppASD 6.0.2"}, "notes": ["The spins are turned slightly, with all the electrons free to relax, and the energy is mapped on E = −Σ J e·e over pairs of unit vectors, so a positive J favours parallel spins.", "The response leaves out the U with which the crystal was relaxed.", "The Curie–Weiss temperature is much rougher than an ordering temperature, and can have the wrong sign where couplings compete.", "A coupling's neighbours are the number of such pairs that an atom of its first site has, on average.", "With the same couplings, quantum spins S would have mean-field and Curie–Weiss temperatures (S + 1)/S times as large as these classical ones.", "An element's sites are numbered as they come in the structure.", "The remaining notes are on the crystal's structure and ground state.", "In our tests on oxides, the gap in r²SCAN with a U missed measured ones by 0.5 eV on average, and was about as often too wide as too narrow.", "r²SCAN+U can choose the wrong magnetic order, or give one to a crystal that really has none."], "caution": "Some of these results are doubtful; see the notes after them.", "structure": {"cell": {"a": 6.365, "c": 10.355}, "sites": [["K", "4f", 0.3101, 0.3101, 0], ["Na", "4d", 0, 0.5, 0.25], ["Na", "4e", 0, 0, 0.2228], ["Fe", "4g", 0.2088, 0.7912, 0], ["O", "2a", 0, 0, 0], ["O", "8j", 0.2118, 0.2118, 0.3358]], "relaxed_in": "r²SCAN+U (U = 2.5 eV on Fe)", "starting_structure": "a calculated one from the Materials Cloud three-dimensional crystals database, as copied in the data set Massive Atomic Diversity"}, "values": {"neel_temperature_K": 47, "mean_field_temperature_K": 482, "curie_weiss_temperature_K": -476, "model_keeps_the_order": true, "magnon_bandwidth_meV": 39, "mean_spins_with_what_they_induce_μB": {"Fe": 3.91}, "chief_couplings": [{"pair": "Fe–Fe", "distance_Å": 3.76, "neighbours": 1, "spins": "opposed", "J_meV": -110.7}, {"pair": "Fe–Fe", "distance_Å": 4.56, "neighbours": 2, "spins": "opposed", "J_meV": -6.6}, {"pair": "Fe–Fe", "distance_Å": 6.1, "neighbours": 8, "spins": "half opposed", "J_meV": 0.24}]}, "ground_state": {"method": "r²SCAN+U", "program": "dft", "energy_above_hull_meV_per_atom": 17, "magnetic_order": "antiferromagnetic"}, "notes_on_the_results": {"notes": ["In this calculation it is an insulator. The moment on O2 (0.20 μB) counts as induced, and not as a spin. Induced moments are by Hirshfeld's partitioning.", "All of one atom's couplings add up to: Fe +125 meV. In such a sum each counts as positive where it favours this order. The model fades them out between 7 and 14 Å, and each sum is of the faded ones, though the chief couplings are given whole. In the model, parallel spins lie 124 meV per spin above this order, with the structure held.", "This order isn't quite stable in the model, but cooling it in UppASD finds nothing that is lower by a thousandth of its energy.", "In one direction its order has next to no stiffness, since its layers or chains are hardly coupled or since couplings cancel, and a lone layer or chain of such spins never quite orders. So the Monte Carlo's figure is only an estimate: the temperature at which the order spreads across the finite sample that was simulated, or across one of its layers. Whether and where the real crystal orders would depend on its anisotropy and on quantum fluctuations, which are left out.", "The magnons are from linear spin-wave theory without anisotropy, and a softer mode lies below the long waves, so no speed is given for them.", "The response is on a k-mesh of 75 points, with a smearing of 0.05 eV.", "For Cr, Mn, Fe and Ni, r²SCAN's couplings are usually too strong (judging by Alaei et al., arXiv:2504.15764). Classical spins order too low, which partly hides that in the temperature.", "The remaining notes are on the crystal's structure and ground state.", "The lowest calculated mixture of competing phases rests on the fitted energy of Fe, with which that metal's compounds are usually off by 0.1 eV for each of its atoms, and seldom by over 0.3. Alloys and other metal-rich compounds of Fe are left out in r²SCAN+U, and one of them might lower the mixture."]}, "run_times": {"this_property": ["r²SCAN single point (26 atoms, 36 k-points, spin-polarised, light settings): 63 s on 4 vCPUs (AMD EPYC).", "r²SCAN single point with exchange couplings (26 atoms, 75 k-points, spin-polarised): 2.6 min on 16 vCPUs (Intel Xeon).", "UppASD, classical Heisenberg Monte Carlo temperature scan with the model's ground state and spin waves (4 spins and 226 couplings per cell, supercells of some thousands of spins): 6.3 min on 2 vCPUs (AMD EPYC).", "UppASD, classical Heisenberg Monte Carlo temperature scan with the model's ground state and spin waves, repeated with runs 16 times as long (4 spins and 226 couplings per cell, supercells of some thousands of spins): 38 min on 4 vCPUs (AMD EPYC).", "Together these used 3.5 vCPU-hours."]}}